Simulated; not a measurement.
{"formula": "InIrSe3", "space_group": "R-3", "property": "surface energy and band edges", "of": {"face": "(0 0 0 1)", "termination": "half a plane of In, with 3 Se at 1.92 Å beneath it as cut"}, "method": {"name": "r²SCAN+rVV10 on a slab, with HSE06 for the band edges that are marked so", "program": "dft", "known_error": "In our tests on ten faces, ionisation energies were on average 0.4 eV off in HSE06 and 0.8 in r²SCAN, and up to 1.1 and 1.7 too low (MgO), and seven faces' affinities 0.3 and 0.4 eV off on average, and up to 0.9 and 1.2; the surface energy is untested."}, "notes": ["The band edges given are the crystal's own.", "The surface stress is rough: in our test on one face of a metal, it went from 0.8 to 1.9 N/m with the mesh and the thickness.", "The cut leaves half of one plane on each side, and a face that ends in a whole plane can have very different values.", "The cut breaks 8.0 In–Se (2.79 Å) bonds per nm², for the two new faces together.", "The slab is bare and stoichiometric. A learned potential (PET-OMat) chose its cut and starting positions, from which r²SCAN+rVV10 relaxed it, with its middle held. A reconstruction may have been missed.", "The values leave out spin–orbit coupling."], "caution": "Some of these results are doubtful; see the notes after them.", "structure": {"cell": {"a": 6.573, "c": 19.561}, "sites": [["In", "3a", 0, 0, 0], ["In", "3b", 0, 0, 0.5], ["Ir", "6c", 0, 0, 0.1743], ["Se", "18f", 0.0161, 0.3159, 0.9021]], "relaxed_in": "r²SCAN+rVV10", "starting_structure": "a calculated one from the Alexandria database", "slab": {"atoms": 60, "thickness_A": 19.6, "surface_cell": {"a": 6.57, "b": 11.39, "gamma": 90.0}}}, "values": {"surface_energy_J_per_m2": 0.48, "ionisation_energy_eV": 5.03, "electron_affinity_eV": 4.7, "ionisation_energy_hse06_eV": 5.17, "electron_affinity_hse06_eV": 4.4, "work_function_eV": 4.95, "gap_at_face_eV": 0.0, "tensile_surface_stress_averaged_over_directions_N_per_m": 0.3, "outer_atoms_move_out_from_slab_middle_A": {"In": -0.06}}, "ground_state": {"method": "r²SCAN+rVV10", "program": "dft", "energy_above_hull_meV_per_atom": 63, "magnetic_order": "none"}, "notes_on_the_results": {"notes": ["The face has states of its own at the Fermi level. Moments or a larger reconstruction could open a gap and lower the energy.", "The band edges in HSE06 rest on its gap for the crystal, of 0.77 eV. In our tests on eight semiconductors of Ru or Ir, HSE06's gaps were 0.3 eV wider than measured on average, and r²SCAN's were the nearer in six.", "HSE06 was run on a mesh that is coarse for a slab with no gap, so its band edges are less sure.", "Another cut of this face gives 0.5 J/m², as the mean of its two sides.", "The remaining notes are on the crystal's structure and ground state.", "In r²SCAN+rVV10, a gap as narrow as this crystal's is often half the real one, or less."]}, "run_times": {"this_property": ["The learned potential PET-OMat, first guess at the structure, which DFT may not use (10 atoms): 11 s on 4 vCPUs (AMD EPYC).", "The learned potential PET-OMat, screening and relaxations of candidate slabs, 3 runs (at most 128 atoms): from 97 s (1 face) to 7.5 min (13 faces) on 16 vCPUs (AMD EPYC), summing to 11 min.", "r²SCAN+rVV10 single point, 15 runs: from 19 s (40 atoms, 8 k-points, cell with vacuum) to 3.7 min (120 atoms, 9 k-points, cell with vacuum) on 16 vCPUs, summing to 20 min.", "r²SCAN+rVV10 single point, 3 runs: from 36 s (10 atoms, 150 k-points) to 57 s (10 atoms, 135 k-points) on 4 vCPUs (Intel Xeon), summing to 2.4 min.", "r²SCAN+rVV10 relaxation in a fixed cell, 10 runs (cell with vacuum): from 23 s (20 atoms, 36 k-points, 2 steps) to 11 min (120 atoms, 4 k-points, 13 steps) on 16 vCPUs, summing to 23 min.", "HSE06 single point with band energies (10 atoms, 4×4×4 k-mesh, bands at 1 k-point): 26 s on 16 vCPUs (AMD EPYC).", "HSE06 single point (10 atoms, 4×4×4 k-mesh): 55 s on 16 vCPUs (AMD EPYC).", "r²SCAN+rVV10 single point with band energies, 2 runs (10 atoms, bands at 1 k-point): 13 s (98 k-points) and 16 s (4×4×4 k-mesh) on 4 vCPUs (Intel Xeon).", "r²SCAN+rVV10 single point with band energies, 3 runs (cell with vacuum): from 4.3 min (60 atoms, 45 k-points, bands at 17 k-points) to 6.7 min (80 atoms, 9 k-points, bands at 14 k-points) on 16 vCPUs, summing to 15 min.", "HSE06 single point, 3 runs (cell with vacuum): from 67 s (20 atoms, 16 k-points) to 5.1 min (40 atoms, 8 k-points) on 16 vCPUs (AMD EPYC), summing to 8.7 min.", "Together these used 21 vCPU-hours.", "These runs were for 4 cuts of its faces together."]}}